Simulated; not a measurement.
{"formula": "Gd2V2O7", "space_group": "C2", "property": "magnetic ordering temperature, exchange couplings and magnons", "method": {"name": "r²SCAN+U (U = 1 eV on V) fit to collinear orders' energies, with a classical Monte Carlo", "program": "The DFT code and UppASD 6.0.2", "known_error": "On oxides and fluorides with a U it was mostly too low, and came within a quarter of the measured ordering temperature for 7 of 9 in our first test but only 1 of 11 in a second, where it gave 0.1 to 2 times the measured one, and it was far too high for a ferromagnetic iodide."}, "notes": ["These values belong to the calculated collinear order, which may well not be the real one, and another order would have others.", "The couplings are from the energies of collinear orders, with the relaxed crystal held. 24 runs were made, in cells of up to 22 atoms. The k-meshes have 60 to 120 points.", "The Curie–Weiss temperature is much rougher than an ordering temperature, and can have the wrong sign where couplings compete.", "A coupling's neighbours are the number of such pairs that an atom of its first site has, on average.", "With a U the couplings and magnons may still be too strong. Classical spins order too low, which can hide that in the temperature.", "An element's sites are numbered as they come in the structure.", "The remaining notes are on the crystal's structure and ground state.", "The crystal's structure is within 0.1 Å of space group C2/m.", "In our tests on oxides, the gap in r²SCAN with a U missed measured ones by 0.5 eV on average, and was about as often too wide as too narrow.", "r²SCAN+U can choose the wrong magnetic order, or give one to a crystal that really has none.", "With a U, an order of the d orbitals can distort a crystal far more than it really does."], "caution": "The crystal's structure or ground state is in some doubt; see the notes after the results.", "structure": {"cell": {"a": 6.91, "b": 9.417, "c": 5.131, "beta": 101.19}, "sites": [["Gd", "2a", 0, 0, 0], ["Gd", "2a", 0, 0.3843, 0], ["V", "4c", 0.236, 0.6909, 0.4077], ["O", "2b", 0, 0.6897, 0.5], ["O", "4c", 0.0931, 0.1941, 0.2782], ["O", "4c", 0.2339, 0.5359, 0.2084], ["O", "4c", 0.236, 0.8526, 0.2179]], "relaxed_in": "r²SCAN+U (U = 1 eV on V)", "starting_structure": "a calculated one from the Alexandria database"}, "values": {"curie_temperature_K": null, "mean_field_temperature_K": 271, "curie_weiss_temperature_K": -0.33, "model_keeps_the_order": true, "magnon_bandwidth_meV": 282, "mean_spins_with_what_they_induce_μB": {"Gd1": 7.0, "Gd2": 7.0, "V": 1.0}, "chief_couplings": [{"pair": "Gd2–V", "distance_Å": 3.54, "neighbours": 2, "spins": "opposed", "J_meV": -0.09}, {"pair": "Gd2–V", "distance_Å": 3.71, "neighbours": 2, "spins": "opposed", "J_meV": -0.21}, {"pair": "Gd2–V", "distance_Å": 3.75, "neighbours": 2, "spins": "opposed", "J_meV": 0.29}, {"pair": "Gd2–V", "distance_Å": 4.71, "neighbours": 2, "spins": "opposed", "J_meV": -0.29}, {"pair": "V–V", "distance_Å": 3.57, "neighbours": 1, "spins": "parallel", "J_meV": 69.0}, {"pair": "V–V", "distance_Å": 4.78, "neighbours": 1, "spins": "parallel", "J_meV": 0.36}, {"pair": "V–V", "distance_Å": 4.8, "neighbours": 2, "spins": "parallel", "J_meV": 0.38}, {"pair": "Gd1–Gd2", "distance_Å": 3.62, "neighbours": 2, "spins": "opposed", "J_meV": -0.9}, {"pair": "Gd1–Gd2", "distance_Å": 3.62, "neighbours": 1, "spins": "opposed", "J_meV": -0.6}, {"pair": "Gd1–V", "distance_Å": 3.77, "neighbours": 2, "spins": "parallel", "J_meV": 0.35}, {"pair": "Gd1–Gd1", "distance_Å": 5.13, "neighbours": 2, "spins": "parallel", "J_meV": 0.49}, {"pair": "Gd2–Gd2", "distance_Å": 5.13, "neighbours": 2, "spins": "parallel", "J_meV": 0.49}]}, "ground_state": {"method": "r²SCAN+U", "program": "dft", "energy_above_hull_meV_per_atom": 114, "magnetic_order": "ferrimagnetic", "kind_of_order_is_decided_in_this_method": false}, "notes_on_the_results": {"notes": ["They are fitted to E = −Σ J e·e over pairs of unit vectors, so a positive J favours parallel spins. There are 16 couplings, out to 5.1 Å, which take in those of longer bonds. Of the couplings, 4 are too small to tell from none, and taken as none. The fit misses the energies by 0.08 meV per spin, where those energies span 38 meV per spin.", "All of one atom's couplings add up to: Gd1 +4.19, Gd2 +4.08, V +70.7 meV. In such a sum each counts as positive where it favours this order. In the model, parallel spins lie 1.6 meV per spin above this order, with the structure held.", "In the model this order is stable against every small turn, so no spiral, canting or other order lies lower.", "In a classical Monte Carlo (UppASD) it orders at 11 K, against 271 K in mean field. Many other orders have almost the same energy, and the order in which the simulated sample began may only be frozen in, so the Monte Carlo's figure is an upper bound. In a ferrimagnet the Curie–Weiss temperature describes only the susceptibility far above the transition, and says little about the transition itself.", "The magnons are from linear spin-wave theory without anisotropy, and the long waves' energy doesn't go as the square of their wavevector, so no stiffness is given for them.", "With the same couplings, quantum spins that all had one S would have mean-field and Curie–Weiss temperatures (S + 1)/S times as large as these classical ones. But the model's moments differ in size, and if the real spins do too, no such factor holds.", "The remaining notes are on the crystal's structure and ground state.", "The crystal's relaxation began in space group C2/m with 11 atoms in the primitive cell, and didn't keep that symmetry.", "Another structure of this formula, one from the Materials Project in space group Fd-3m, lies 53 meV per atom below the crystal.", "The magnetic order is undecided, since the lowest states are too close to rank with confidence.", "The gap depends on the order: in r²SCAN+U and on the same k-points, another state, with opposed spins and no net moment, has a gap that is 0.16 eV wider."]}, "run_times": {"this_property": ["r²SCAN+U single point, 4 runs (11 atoms, 120 k-points, spin-polarised): 38 to 43 s each on 4 vCPUs (AMD EPYC), summing to 2.6 min.", "r²SCAN+U single point, 20 runs (spin-polarised): from 17 s (22 atoms, 63 k-points) to 75 s (22 atoms, 60 k-points) on 16 vCPUs (AMD EPYC), summing to 10 min.", "UppASD, classical Heisenberg Monte Carlo temperature scan with the model's ground state and spin waves (4 spins and 19 couplings per cell, supercells of some thousands of spins): 17 s on 16 vCPUs (Intel Xeon).", "Together these used 3.0 vCPU-hours."]}}